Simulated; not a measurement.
{"formula": "BaBi2O6", "space_group": "P-31m", "property": "point defect", "of": {"defect": "La on Ba's site"}, "method": {"name": "HSE06 supercell at one k-point, with the atoms held where r²SCAN left them after a search in PBEsol, and corrected for its size", "program": "VASP 6.6.1, with our DFT code for the band gap and the permittivities, and pydefect 0.10.1 for the correction", "known_error": "Twenty donors' levels were 0.13 eV from measured ones on average, but the eight deeper than 0.1 eV were 0.3 off and the worst 1.2."}, "notes": ["Charges from +1 to −1 were calculated, in a supercell of 54 atoms whose images lie 9.7 Å apart. There, at one mean-value k-point, away from Γ, VASP relaxed nine defect structures with PBEsol, and then, with r²SCAN, the best at each charge that the defect held. A relaxation stops, often at its first step in the second functional, once it is predicted to gain under 4 meV more in the first or 8 meV in the second, and that gain is counted. One that runs out of steps may have up to 50 meV left. The size correction (after Kumagai and Oba) uses a static permittivity of 8.3 to 13.0 by axis.", "Only the nearest neighbours are listed, so longer bonds may be left out.", "In such a compound of Bi, HSE06's gap may be too wide as well as too narrow, and the levels' depths err with it.", "The remaining notes are on the crystal's structure and ground state.", "The gap in r²SCAN is typically 20 to 30% too narrow, by our tests."], "caution": "Some of these results are doubtful; see the notes after them.", "values": {"host_band_gap_eV": 2.82, "stable_charges": [1, 0], "further_charges_may_be_stable": true, "transition_levels": [{"charges": "+1/0", "above_valence_band_eV": null, "below_conduction_band_eV": null}]}, "structure": {"cell": {"a": 5.606, "c": 5.779}, "sites": [["Ba", "1a", 0, 0, 0], ["Bi", "2d", "1/3", "2/3", 0.5], ["O", "6k", 0.3805, 0, 0.295]], "relaxed_in": "r²SCAN", "starting_structure": "a calculated one, made by putting other elements into a structure from the Materials Project or the Crystallography Open Database and relaxing it with the learned potential PET-OMat"}, "ground_state": {"method": "r²SCAN", "program": "our DFT code", "energy_above_hull_meV_per_atom": 0, "magnetic_order": "none"}, "notes_on_the_results": {"notes": ["VASP then ran HSE06 on two of the defect's structures and on the perfect cell, with the atoms held. Those are the states that were stable in r²SCAN or might become so, with any other spin that lay lowest in PBEsol but that neither of the two could hold, and the hybrid hasn't tested any other charge. The valence-band top is the perfect cell's highest level, moved by r²SCAN's step from its k-point to the true top, and the gap of 2.8 eV is HSE06's by our DFT code. These values leave out spin–orbit coupling, which widens the ground state's gap by 0.03 eV.", "As the Fermi level rises through the gap, the defect's charge goes from +1 to 0. (+1/0) isn't settled: at a charge of 0, the search for a trapped electron found only one that has at most a quarter of its orbital on any one atom, and whose depth this method can't give. It isn't known whether the defect can turn negative.", "Counting from the valence-band top, the study from r²SCAN's energies, in the same gap, has (+1/0) not settled.", "At a charge of +1, it has 6 O at 2.57 Å, where Ba had 6 O at 2.73 Å.", "In HSE06 some of the charge is in a band at a charge of 0, so that state is left out.", "Where La has a partly filled d or f shell, its levels are less sure, since its structures and spins come from semilocal functionals, and a hybrid too can misplace such a shell. At a charge of −1 the extra electrons spread widely from each of the search's usual starting structures that settled in PBEsol, whose conduction band lies too low. So three distorted starting structures were relaxed again at a k-point where that band lies 0.52 eV higher. None gave a settled structure with those electrons localised in the gap. A DX centre isn't ruled out.", "These further numbers aren't settled. A state at a charge of 0 isn't counted, since some of the charge is in a band. If it is counted, then by HSE06's own states, at +1 and 0, (+1/0) lies 0.17 eV inside the conduction band. The energy of an electron in a wide orbital depends on the cell. At its one k-point, the perfect crystal's lowest empty level lies 0.41 eV above the conduction-band bottom, and the electron gains up to 0.14 eV by exchange with itself.", "The remaining notes are on the crystal's structure and ground state.", "Learned potentials relaxed some other structures of this formula and put them higher, and DFT didn't calculate them, so one may still be lower."]}, "run_times": {"this_property": ["Our DFT code, HSE06 single point with band energies (9 atoms, 4×4×4 k-mesh, bands at 2 k-points): 25 s on 16 vCPUs (AMD EPYC).", "Our DFT code, r²SCAN single point with band energies (9 atoms, 5×5×5 k-mesh, bands at 4 k-points): 10 s on 4 vCPUs (AMD EPYC).", "Our DFT code, r²SCAN DFPT Γ-point phonons, permittivity and Born charges with their ground state (9 atoms, 5×5×5 k-mesh, further k-points of its own for the field's response): 27 s on 16 vCPUs (AMD EPYC).", "pydefect, finite-size charge corrections, 12 runs: 2 to 3 s each on 4 vCPUs, summing to 29 s.", "Its runs, timed or not, include those on the perfect crystal, and the semilocal search for the defect's structures."]}}